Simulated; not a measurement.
{"formula": "C8H10Cl6Mo2O5S", "space_group": "P-1", "property": "orbital make-up of the electronic states", "method": {"name": "r²SCAN+rVV10, with Löwdin's projections of the states", "program": "our DFT code", "known_error": "In our tests on 61 crystals, our DFT code and VASP agreed within 0.05 eV on a centre and 1 point on a share nine times in ten, but another choice of orbitals often changes a share by 10 to 60% of itself, and typically moves a centre by 0.1 eV, or by 0.3 for an early metal's d and 0.7 for a metal's p."}, "notes": ["Our DFT code projects the states on free atoms' orbitals, made orthogonal by Löwdin's method, and our own script averages over energy, so counts and shares are approximate.", "A shell's centre is the mean energy of the middle 80% of its filled states, over all its element's atoms, and its marks are the means around their 10% and 90% points. Its count includes its share of the bonds, so a formally empty shell has one too.", "What a shell has below the lowest energy that is counted, as in the 2s bands of N, O and F, is left out, so its count can be short.", "Energies are from the valence-band top, and states are counted down to −12 eV. A shell may have gaps between its marks, so its centre is a mean and needn't be a level. Weight in a distant band can pull a mark far out, and the centre too.", "The shares of the highest filled and the lowest empty state are means over any states that are degenerate with them. Those within 0.3 eV can differ, since a flatter band nearby can outweigh that state.", "The rest of the states lies in shells that aren't named, such as most elements' outer s, or in no orbital, as between the atoms. Most metals' empty p shells aren't projected on, so their neighbours' counts and shares take in part of that weight."], "caution": "The crystal's structure or ground state is in some doubt; see the notes after the results.", "structure": {"cell": {"a": 8.688, "b": 8.715, "c": 12.265, "alpha": 79.44, "beta": 71.89, "gamma": 86.42}, "sites": [["Mo", "2i", 0.1053, 0.3365, 0.2445], ["Mo", "2i", 0.2972, 0.6324, 0.1676], ["H", "2i", 0.0647, 0.123, 0.6334], ["H", "2i", 0.1367, 0.0532, 0.9414], ["H", "2i", 0.2479, 0.056, 0.4489], ["H", "2i", 0.309, 0.12, 0.9699], ["H", "2i", 0.3294, 0.0766, 0.8291], ["H", "2i", 0.3204, 0.8675, 0.6617], ["H", "2i", 0.3767, 0.6664, 0.5283], ["H", "2i", 0.4421, 0.4036, 0.6553], ["H", "2i", 0.4872, 0.944, 0.69], ["H", "2i", 0.564, 0.2548, 0.2632], ["C", "2i", 0.1862, 0.1699, 0.597], ["C", "2i", 0.2432, 0.2683, 0.6531], ["C", "2i", 0.2485, 0.1192, 0.9048], ["C", "2i", 0.2898, 0.1331, 0.4936], ["C", "2i", 0.4002, 0.3285, 0.6092], ["C", "2i", 0.4468, 0.1926, 0.4463], ["C", "2i", 0.4431, 0.8443, 0.6663], ["C", "2i", 0.5005, 0.2896, 0.5062], ["O", "2i", 0.0357, 0.7503, 0.1815], ["O", "2i", 0.1127, 0.4969, 0.7626], ["O", "2i", 0.211, 0.2844, 0.8708], ["O", "2i", 0.2727, 0.2346, 0.241], ["O", "2i", 0.4635, 0.5332, 0.1738], ["S", "2i", 0.1202, 0.3273, 0.779], ["Cl", "2i", 0.0199, 0.8129, 0.8432], ["Cl", "2i", 0.0692, 0.787, 0.5787], ["Cl", "2i", 0.1447, 0.5147, 0.3648], ["Cl", "2i", 0.213, 0.4841, 0.0495], ["Cl", "2i", 0.3155, 0.8469, 0.2528], ["Cl", "2i", 0.3998, 0.798, 0.9894]], "relaxed_in": "r²SCAN+rVV10", "starting_structure": "a measured one from the Crystallography Open Database"}, "values": {"filled_shells": {"Mo 4d": {"electrons_per_atom": 4.0, "centre_eV": -4.18, "lower_mark_eV": -5.7, "upper_mark_eV": -0.7}, "H 1s": {"electrons_per_atom": 0.7, "centre_eV": -4.99, "lower_mark_eV": -9.5, "upper_mark_eV": -2.5}, "C 2p": {"electrons_per_atom": 2.9, "centre_eV": -4.37, "lower_mark_eV": -8.6, "upper_mark_eV": -0.9}, "O 2p": {"electrons_per_atom": 4.5, "centre_eV": -4.5, "lower_mark_eV": -7.6, "upper_mark_eV": -2.4}, "S 3p": {"electrons_per_atom": 1.3, "centre_eV": -7.72, "lower_mark_eV": -9.1, "upper_mark_eV": -4.1}, "Cl 3p": {"electrons_per_atom": 5.3, "centre_eV": -2.51, "lower_mark_eV": -4.9, "upper_mark_eV": -1.0}}, "shares_within_0.3_eV_of_the_valence_band_top_percent": {"Mo 4d": 50, "Cl 3p": 44, "C 2p": 2, "the rest": 2}, "shares_within_0.3_eV_of_the_conduction_band_bottom_percent": {"Mo 4d": 73, "Cl 3p": 23, "O 2p": 1, "the rest": 2}, "shares_of_the_highest_filled_state_percent": {"Mo 4d": 50, "Cl 3p": 46, "C 2p": 2, "the rest": 2}, "shares_of_the_lowest_empty_state_percent": {"Mo 4d": 73, "Cl 3p": 23, "O 2p": 1, "C 2p": 1, "the rest": 2}}, "ground_state": {"method": "r²SCAN+rVV10", "program": "our DFT code", "energy_above_hull_meV_per_atom": 192, "magnetic_order": "none"}, "notes_on_the_results": {"notes": ["The remaining notes are on the crystal's structure and ground state.", "In our tests on crystals of molecules, so narrow a gap in r²SCAN+rVV10 was typically 25 to 40% narrower than HSE06's."]}, "run_times": {"this_property": ["Our DFT code, r²SCAN+rVV10 single point with density of states (64 atoms, 3×3×3 k-mesh, 245-point k-mesh for the density of states): 5.3 min on 16 vCPUs (Intel Xeon)."]}}